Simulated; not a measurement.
{"formula": "Ag3PO4", "space_group": "I-42m", "property": "phonon spectrum", "method": {"name": "harmonic phonons by finite displacements in r²SCAN", "program": "Our DFT code for the forces and phonopy 4.13 for the dynamical matrices, with our own scripts for the force constants, their interpolation and the sums", "known_error": "In our tests of r²SCAN, 11 of 136 crystals with a measured structure had an imaginary mode, and in 7 crystals whose lowest mode was at 20i to 73i cm⁻¹, VASP's lay within 9 cm⁻¹ of it. Those tests had phonopy's usual interpolation, and not this one, which hasn't been tested against measurement. It's least sure for the softest sound waves, which it can make too stiff or too soft, above all in layers, chains or molecules."}, "notes": ["The force constants are from frozen waves at 4 distinct wavevectors, on a superlattice that is at least 9 Å across.", "The LO–TO splitting is from Born charges and ε∞ found by perturbation theory in our DFT code with r²SCAN.", "The optical frequencies at Γ are without the shift of the longitudinal modes.", "The zone's boundary is listed only where a wave doubles the cell.", "A negative frequency is an imaginary one.", "Wavevectors q are in the reciprocal axes of the conventional cell.", "The remaining notes are on the crystal's structure and ground state.", "r²SCAN puts Cu's and Ag's filled d levels too high, so such a compound's gap is typically 0.8 to 1.5 eV too narrow, and can close."], "caution": "Some of these results are doubtful; see the notes after them.", "structure": {"cell": {"a": 4.874, "c": 9.634}, "sites": [["Ag", "2a", 0, 0, 0], ["Ag", "4d", 0, 0.5, 0.25], ["P", "2b", 0, 0, 0.5], ["O", "8i", 0.1831, 0.1831, 0.4074]], "relaxed_in": "r²SCAN", "starting_structure": "a calculated one from the Open Quantum Materials Database"}, "values": {"has_imaginary_modes": true, "most_imaginary_frequency_cm-1": -39, "most_imaginary_at": "q = (1/2, 1/2, 0)", "highest_frequency_cm-1": 1034, "optical_frequencies_at_gamma_cm-1": [-34, -31, -31, 60, 60, 83, 161, 161, 186, 236, 236, 275, 444, 444, 532, 537, 537, 930, 971, 971, 973], "highest_longitudinal_frequency_at_gamma_cm-1": 1031, "frequencies_at_zone_boundary_cm-1": {"q = (1/2, 1/2, 0)": [-39, -11, 10, 31, 39, 39, 43, 82, 94, 190, 209, 212, 218, 236, 259, 409, 418, 537, 546, 550, 926, 990, 998, 1001], "q = (1/2, 0, 1/2)": [-36, -27, -12, 24, 52, 58, 86, 93, 113, 123, 187, 199, 221, 240, 264, 430, 438, 537, 539, 551, 927, 979, 980, 1021], "q = (0, 0, 1)": [-27, -27, -22, 19, 19, 35, 64, 64, 122, 190, 190, 208, 226, 226, 260, 444, 451, 535, 535, 544, 927, 972, 972, 1034]}, "dispersion_cm-1": {"(ζ, 0, 0)": {"ζ = 0": [-34, -31, -29, 0, 0, 0, 60, 63, 83, 161, 186, 215, 236, 238, 275, 444, 444, 532, 537, 552, 930, 971, 973, 1029], "ζ = 1/4*": [-36, -30, -20, 27, 48, 50, 69, 75, 81, 160, 181, 216, 219, 246, 260, 438, 440, 533, 537, 552, 930, 972, 978, 1027], "ζ = 1/2*": [-37, -29, -23, 45, 54, 69, 72, 96, 110, 119, 194, 200, 218, 247, 257, 430, 438, 533, 542, 551, 927, 973, 992, 1016], "ζ = 3/4*": [-32, -21, -8, 23, 43, 47, 73, 77, 113, 172, 192, 206, 221, 241, 251, 434, 445, 533, 543, 546, 926, 973, 990, 1016], "ζ = 1": [-27, -27, -22, 19, 19, 35, 64, 64, 122, 190, 190, 208, 226, 226, 260, 444, 451, 535, 535, 544, 927, 972, 972, 1034]}, "(ζ, ζ, 0)": {"ζ = 0": [-34, -31, -29, 0, 0, 0, 60, 63, 83, 161, 186, 215, 236, 238, 275, 444, 444, 532, 537, 552, 930, 971, 973, 1029], "ζ = 1/8*": [-34, -30, -18, 10, 25, 55, 58, 72, 76, 172, 184, 210, 233, 233, 266, 440, 441, 533, 538, 553, 930, 974, 974, 1026], "ζ = 1/4*": [-32, -23, -17, 15, 48, 52, 64, 82, 101, 180, 191, 199, 227, 240, 245, 431, 431, 534, 542, 553, 929, 978, 984, 1018], "ζ = 3/8*": [-37, -17, 11, 22, 44, 53, 57, 84, 93, 195, 197, 207, 223, 232, 251, 417, 422, 535, 545, 552, 927, 984, 993, 1008], "ζ = 11/24*": [-39, -14, 10, 35, 37, 40, 46, 82, 94, 191, 209, 211, 219, 235, 258, 410, 418, 537, 546, 551, 926, 989, 997, 1002], "ζ = 1/2": [-39, -11, 10, 31, 39, 39, 43, 82, 94, 190, 209, 212, 218, 236, 259, 409, 418, 537, 546, 550, 926, 990, 998, 1001]}, "(0, 0, ζ)": {"ζ = 0": [-31, -31, -22, 0, 0, 0, 60, 60, 83, 161, 161, 232, 236, 236, 275, 444, 444, 537, 537, 545, 930, 971, 971, 1031], "ζ = 1/4*": [-29, -29, -20, -15, -15, 41, 62, 62, 78, 165, 165, 230, 235, 235, 272, 444, 445, 536, 536, 544, 930, 971, 971, 1032], "ζ = 1/2*": [-27, -27, -21, -17, -17, 64, 64, 65, 80, 176, 176, 222, 232, 232, 267, 444, 448, 536, 536, 544, 929, 971, 971, 1032], "ζ = 3/4*": [-28, -28, -21, 12, 12, 46, 65, 65, 110, 186, 186, 213, 228, 228, 262, 444, 450, 535, 535, 544, 928, 972, 972, 1033], "ζ = 1": [-27, -27, -22, 19, 19, 35, 64, 64, 122, 190, 190, 208, 226, 226, 260, 444, 451, 535, 535, 544, 927, 972, 972, 1034]}}, "density_of_states": {"bin_width_cm-1": 100, "percent_of_modes": [23, 10, 17, 0, 8, 12, 0, 0, 0, 13, 4], "percent_imaginary": 11.8}, "mean_frequency_cm-1": null, "zero_point_energy_meV_per_atom": null, "vibrational_entropy_J_per_K_mol_atoms": null, "isochoric_heat_capacity_J_per_K_mol_atoms": null}, "ground_state": {"method": "r²SCAN", "program": "our DFT code", "energy_above_hull_meV_per_atom": 35, "magnetic_order": "none"}, "notes_on_the_results": {"notes": ["For the interpolation, each force constant, apart from the dipoles' part, which is summed by Ewald's method, is shared among its pair's periodic images, with weights that fall as the seventh power of their distance, and the shares are then adjusted to meet Born and Huang's conditions of rotational invariance and zero stress. That leaves the modes at the superlattice's own wavevectors as they were calculated.", "There are imaginary modes at 4 of the 4 wavevectors that were calculated. The lowest calculated mode is 39i cm⁻¹ at q = (1/2, 1/2, 0). It has 94% of its kinetic energy on Ag. Ag moves furthest. So the crystal would distort at 0 K, unless zero-point motion prevents it. Heat can make such a structure stable, which harmonic phonons can't show.", "The sums over the modes don't count as values, since they need every mode to be real. With every imaginary mode, which is 11.8% of all, taken as a real one of the same size, the sums over the zone give a mean frequency of 338 cm⁻¹, a zero-point energy of 62.9 meV per atom, and at 298 K an entropy of 33.4 and a heat capacity of 19.1 J/(K·mol of atoms). The lowest gap in the spectrum runs from 275 to 408 cm⁻¹.", "The dispersion's lines are in the reciprocal axes of the conventional cell, and run from Γ up to the wave that doubles the primitive cell. A point with * is interpolated, which is least sure for the lowest branches, and can make a real mode imaginary, or an imaginary one real. At ζ = 0 the longitudinal modes have their shift for that direction. On a superlattice under 10 Å across, a low mode with * can be off by half or more, as one was in our test of HfVGe.", "The remaining notes are on the crystal's structure and ground state.", "The crystal lies 35 meV per atom above another structure of this formula, one built by analogy with a form of Ag₃VO₄, in space group C2/c.", "Another structure of this formula, a measured one (COD 1007043) in space group P-43n, lies 23 meV per atom below the crystal."]}, "run_times": {"this_property": ["Our DFT code, r²SCAN single point (8 atoms, 576 k-points): 21 s on 4 vCPUs (AMD EPYC).", "Our DFT code, r²SCAN single point, 34 runs: from 12 s (8 atoms, 576 k-points) to 35 s (16 atoms, 288 k-points) on 16 vCPUs, summing to 14 min.", "Our DFT code, r²SCAN DFPT permittivity and Born charges with their ground state (8 atoms, 200 k-points, further k-points of its own for the field's response): 17 s on 16 vCPUs (AMD EPYC).", "phonopy, phonon spectrum and thermal properties from given force constants (8 atoms): 3 s on 4 vCPUs (AMD EPYC).", "phonopy, phonon spectrum and thermal properties from given force constants (8 atoms): 16 s on 1 vCPU (Intel Xeon).", "phonopy, phonon density of states from given force constants (8 atoms): 7 s on 1 vCPU (Intel Xeon).", "phonopy, phonon dispersion from given force constants (8 atoms): 1 s on 1 vCPU (Intel Xeon).", "Together these used 3.8 vCPU-hours."]}}